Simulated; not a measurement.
{"fragment": "CoH", "formula": "CoH", "face": "CoSi₂(110)", "about": "Part of a network of reactions for the thermal atomic layer deposition of CoSi2 on itself. The slab was cut from the crystal at rev-vdW-DF2's lattice (a = 5.349 Å), and is 7.6 Å thick, with its lowest 60% of atoms held and Co and Si outermost. In rev-vdW-DF2 its surface energy is 16% above that of the lowest face that was tried, (111), at chemical potentials midway between those of the film's equilibria with its two neighbouring solids. In rev-vdW-DF2's tests of this slab with Cl, CO and an adatom, a finer k-mesh than the energies' moved an energy of adsorption by up to 0.03 eV (1.8%), a wider cell (where the site was the same) by 0.02 eV (1.3%), and more held layers by 0.03 eV (1.8%), where the percentages are of those energies' mean size.", "method": "Plane-wave PAW DFT. rev-vdW-DF2 made the structures and vibrations, from starts that learned potentials proposed, and r²SCAN+rVV10, optB88-vdW and RPBE are single points on those structures. optB88-vdW is close kin to rev-vdW-DF2, so their agreement shows little, and RPBE has no dispersion, so it binds large fragments too weakly. A star marks what is adsorbed. Each fragment is alone in its cell on a clean face, where a film that grows is crowded and rough. Energies are electronic, with no zero-point energy unless they say so. The slab is Co30Si60, with its lowest 54 atoms held, in a cell of 1.21 nm² by 22.5 Å, with a dipole correction. Its k-mesh is 2×2 shifted for structures and 3×3 shifted for energies, which are extrapolated from a Gaussian smearing of 0.2 eV. Each energy had a search for lower electronic states. rev-vdW-DF2's also tested for a magnet, and the other methods have spin only where it found one. Free molecules and solids were relaxed in rev-vdW-DF2 too, in cells and meshes of their own, and each method has one cutoff for them and the slab. Atoms count as bonded within 1.22 times the sum of their covalent radii plus 0.1 Å, and hollows of different stacking aren't told apart. Wavenumbers are with the slab held still, so by the reduced mass the stretch of a bond to one of its atoms is too low, by up to about half where that atom is much the lighter.", "search": "The learned potential PET-MAD relaxed 32 starts, which were made by docking it at random sites. It then tried 16 changes to the lowest. Another learned potential relaxed 48 more starts. DFT relaxed 2 of the proposed structures.", "known_errors": ["Against 9 binding energies of H, O and small molecules on Ru, Rh and Ir, derived from measurements, the mean absolute error was 0.33 eV (29% of the mean size) in rev-vdW-DF2, 0.49 (43%) in r²SCAN+rVV10, 0.33 (29%) in optB88-vdW and 0.29 (25%) in RPBE. In rev-vdW-DF2, all of them were too strong. RPBE's error is mostly that of NH₃ and two alkanes, which it binds too weakly or not at all. In rev-vdW-DF2, 7 differences between them of over 0.2 eV (0.61 on average) were 25% off, and 100% had the right sign. So rev-vdW-DF2 missed our pass mark (0.2 eV and 25%, with differences under 50% off and 85% right in sign). Trends between faces are barely tested. No measured case had a halogen, a precursor or a large ligand, or was on Mo or a compound.", "In all 26 whole reactions that were checked against tabulated enthalpies (of metal halides, carbonyls and RuO₄), all four methods put the way from the gaseous precursor to the film too far uphill, by a mean 1.6 to 1.9 eV a molecule (47% to 57% of the mean size). Their spread doesn't show this error, and how it's shared among the steps is unknown.", "A random 75 early fragments were searched again, about three times as hard and from another seed. In rev-vdW-DF2 that found a state over 0.1 eV lower (3% of a mean formation energy) in 6 of them, by at most 0.8 eV. The larger ones among them had had about 50 to 65 starts on PET-MAD, where later ones have 112."], "formation_energy_eV": {"reaction": "Co(solid) + 0.5 H2(g) → CoH*", "rev-vdW-DF2": -1.31, "r²SCAN+rVV10": -1.3, "optB88-vdW": -1.15, "RPBE": -1.25, "range": "0.16 eV, 13% of their mean size (0.16 eV without RPBE)", "signs": "agree"}, "in_rev-vdW-DF2": {"bonded": "Co to 4 Co and 6 Si", "bonds_to_the_slab_Å": {"Co1–Si(s)": [2.38, 2.38, 2.38, 2.38, 2.42, 2.42], "Co1–Co(s)": [2.65, 2.65, 2.66, 2.66]}, "own_bonds_Å": {"Co1–H2": 1.49}, "bader_charge_e": -0.31, "bader_charges_e": {"Co1": -0.17, "H2": -0.14}, "work_function_eV": {"clean": 5.09, "with_it": 5.09}, "d_band_centre_of_the_bonded_atoms_when_clean_eV": -1.32, "largest_move_of_a_slab_atom_Å": 0.09, "wavenumbers_cm-1": "192 193 196 385 468 1915", "poses_and_their_eV_above_it_on_the_structures_mesh": [["Co to 4 Co and 6 Si", 0.0], ["Co to 4 Co and 6 Si", 0.13]], "structure_Å": "Co1 0.00 0.00 0.03; H2 0.00 0.00 1.53; Co(s) 0.61 -1.74 -1.86; Co(s) -0.61 1.74 -1.86; Si(s) 1.32 0.46 -1.94; Si(s) -1.32 -0.46 -1.94; Co(s) -2.51 -0.88 -0.02; Co(s) 2.51 0.88 -0.02; Si(s) -0.68 -2.28 0.01; Si(s) -1.96 1.35 0.01; Si(s) 1.96 -1.36 0.01; Si(s) 0.68 2.28 0.01"}, "run_times": ["a search for a fragment's poses with the learned potential PET-MAD (92 atoms): 183 s on 16 vCPUs (AMD EPYC).", "relaxations with a learned potential, and not DFT (92 atoms): 8 s on one shared H100.", "rev-vdW-DF2 relaxation of a slab, 3 runs (90 to 92 atoms): 25 to 186 s each on 16 vCPUs (AMD EPYC).", "rev-vdW-DF2 single point on a slab, with a search for lower electronic states, 3 runs (90 to 92 atoms): 28 to 221 s each on 16 vCPUs (AMD EPYC).", "r²SCAN+rVV10 single point on a slab, with a search for lower electronic states, 2 runs (90 to 92 atoms): 174 to 234 s each on 16 vCPUs (AMD EPYC, Intel Xeon).", "optB88-vdW single point on a slab, with a search for lower electronic states, 2 runs (90 to 92 atoms): 46 to 57 s each on 16 vCPUs (AMD EPYC, Intel Xeon).", "RPBE single point on a slab, with a search for lower electronic states, 2 runs (90 to 92 atoms): 45 to 50 s each on 16 vCPUs (AMD EPYC, Intel Xeon).", "rev-vdW-DF2 force constants of an adsorbate by finite differences in the DFT code (92 atoms): 205 s on 16 vCPUs (Intel Xeon)."]}